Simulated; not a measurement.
{"what": "One Ar atom of 75 eV hits a rearranged form of amorphous SiO₂ with F, along the normal, as an ion from a plasma would", "aimed_at": "point 1 of an evenly scattered sequence", "series": "Other records change one of the energy, the projectile, the angle, the aim and the surface.", "method": "Born–Oppenheimer dynamics on r²SCAN forces from plane-wave PAW DFT in VASP, at a cutoff of 400 eV, with the PAW files O_GW_new, Si_GW, H_GW, F_GW_new and Ar_GW, the Γ point, Gaussian smearing of 0.08 eV and no dipole correction. Our script moved the atoms by velocity Verlet, with a varying time step. The slab was relaxed in r²SCAN, to forces of 0.12 eV/Å, and starts at rest, with no thermal or zero-point motion. The Ar arrives as a neutral atom with 75 eV far from the surface, and stands for an ion that has been neutralised on its way in. The atoms at the slab's back are on weak springs, with friction and a mass of at least 16 daltons, so that they take up the shock as a deep solid would. Atoms over 6.8 Å to the side of the first contact have a weaker friction, which takes up what would have spread sideways, unless the projectile has touched them or they're off their sites. Spin-polarised states are tried as atoms come loose. They're also tried every 70 steps while a bond is broken. From 80 fs on, up to 32 more trials come every four steps while a recoil of B, C, N, O, S, Se, Mo or W that has been torn from its bonds has no moment, or has come back with a high spin (when a lower one is tried), and up to 20 of them every ten steps while a bond is broken and there's no spin. A torn recoil counts as loose. If a trial's state is lower, and the atom or group that gains the moment is loose, that gets the difference back as motion, having been pulled back by too high a state. Otherwise the difference is lost. Whatever comes clear of the slab is taken out of the cell, and its energy is corrected for the rest of its way by calculating it and the slab apart. The run ends 60 fs after the last atom had 1 eV or was on its way out, or at a limit of time or steps. It goes on for up to 510 fs after the hardest collision while a halogen, or a projectile heavier than He, is driven in and most of the energy is potential, since it may then rebound. If a bond has changed, an atom other than H is over 2 Å from its place, or the slab has gained or lost an atom, it's then relaxed with its back held, which is a sudden quench.", "surface": "The slab was cut from a glass that the learned potential PET-MAD-S 1.6 quenched from the melt, and that r²SCAN+rVV10 relaxed to zero stress. Its lower part is held, and the cut bonds there are capped with H or OH. That potential chose which silanols to condense, and annealed the top, and r²SCAN+rVV10 then chose among several forms. F took the place of every silanol's OH, and one Si bears two. This is one patch of 1.5 nm² of one glass, whose sites differ from each other and from other patches'. It has strained small rings, and hollows about 5 Å deep. Its highest filled level lies at its back. All that, and any count in its name, describes the surface as it was first made. A further search with nothing added, on learned potentials and then in DFT, found a rearranged form, which is the start here. Its energy against the first, in eV a cell, is -1.61 in r²SCAN+rVV10, -1.81 in RPBE and -1.60 in rev-vdW-DF2. Back bonds broken: 3 Si–O. New ones: 3 Si–O. A real surface needn't have this form. For this impact it was repeated sideways, to 2 times the area. The cell is Si₅₈O₁₀₈F₁₂H₁₂, over 290 Å², and 10.7 Å thick. Here only 38 atoms count as its back, and the rest are free.", "known_errors": "This is one trajectory, and no yield or mean. The first collision changes smoothly with the aim and the energy, but what leaves and what damage stays can change wholly with a shift of a few tenths of an Å, as a real surface's vibrations would bring. The surface is undamaged, where one under a plasma is soon disordered. The electrons stay in their ground state, so an ion's neutralisation energy and any heating of the electrons are left out. Along the part of its path that lies no more than 1 Å outside the slab, Lindhard and Scharff's formula puts the projectile's loss to them at 2.7 eV (4% of its energy), which is only a rough guide for so slow an atom, and ignores the slab's gap, which should lessen it. The usual cells' sizes and frictions were tested with the learned potential NEP89 and a ZBL repulsion, on 780 impacts of Ar at 25 to 75 eV on 13 surfaces, against cells of about 800 to 1,500 atoms, which for the amorphous ones were wider but no deeper. The projectile's fate was the same in 97%, and the energy that it kept differed by a mean 0.4% of the impact's. Where either cell lost an atom off its top, both lost as many in about 70%. The counts of broken bonds differed by 28% of their mean. This sort of impact hasn't been checked against measurements.", "depths": "Depths count down from the host's top, which is the highest atom of its own elements in the slab at rest, outside any loose molecule, and are negative above that. Bonds are judged by distance.", "first_atoms_near_the_line_of_flight_in_r²SCAN": [{"atom": "F", "depth_Å": 1.39, "off_the_line_by_Å": 0.56, "bonded_to": "1 Si", "its_shortest_bond_Å": 1.57, "Bader_charge_e": -0.83}, {"atom": "Si", "depth_Å": 2.26, "off_the_line_by_Å": 0.92, "bonded_to": "3 O and 1 F", "its_shortest_bond_Å": 1.57, "Bader_charge_e": 3.24}, {"atom": "O", "depth_Å": 3.13, "off_the_line_by_Å": 1.32, "bonded_to": "2 Si", "its_shortest_bond_Å": 1.61, "Bader_charge_e": -1.6}, {"atom": "O", "depth_Å": 3.16, "off_the_line_by_Å": 1.89, "bonded_to": "2 Si", "its_shortest_bond_Å": 1.62, "Bader_charge_e": -1.62}], "the_hardest_collision": {"about": "The step with the greatest force on the projectile, before anything had left. Its potential energy counts from the slab at rest and the projectile far away, and is a single point in each method on r²SCAN's structures.", "fs": 14.4, "depth_Å": 0.63, "nearest_atom": "F", "distance_Å": 1.29, "r²SCAN_force_eV_per_Å": 53.4, "the_projectile's_kinetic_energy_eV": 38.51, "potential_energy_eV": {"r²SCAN": 22.34, "r²SCAN+rVV10": 22.18, "PBEsol": 21.32, "RPBE": 22.62}, "the_methods'_spread": "1.30 eV, which is 2% of the impact's energy"}, "starting_structure": {"about": "36 atoms at and beneath the first contact, relaxed in r²SCAN. All places are in Cartesian Å, with x and y from the aim, and z from the host's top. The line of flight crosses x = y = 0 at z = 2.78.", "cell": [[11.864, 12.041, 0.0], [-12.232, 12.041, 0.0], [0.0, 0.0, 24.7]], "r²SCAN_gap_on_these_k-points_eV": 6.52, "atoms": ["F 4.53 1.48 0.84", "F 0.33 4.23 0.21", "O 2.47 2.71 0.00", "F -3.18 -2.47 0.00", "F 0.85 -3.90 -0.19", "Si 3.93 2.18 -0.43", "Si 1.18 3.33 -0.76", "O -1.56 -4.11 -1.17", "O 0.21 2.14 -1.27", "Si -2.95 -3.28 -1.33", "F 0.36 -0.43 -1.39", "Si 0.03 -4.22 -1.49", "O 3.81 1.10 -1.64", "O 1.75 4.20 -1.99", "Si 0.29 0.87 -2.26", "O -2.91 -2.21 -2.56", "O 0.44 -3.18 -2.65", "O -1.08 0.76 -3.13", "Si 3.25 0.81 -3.13", "O 1.63 0.96 -3.16", "O -3.22 2.38 -3.39", "O 3.68 -0.69 -3.55", "O 3.67 -3.30 -3.79", "O -2.25 -4.27 -3.90", "Si -2.48 -2.68 -4.05", "Si -1.85 1.82 -4.07", "O 3.90 1.86 -4.19", "Si 0.32 -2.80 -4.21", "O -0.73 2.95 -4.32", "O -1.07 -1.99 -4.44", "Si 3.19 -1.93 -4.48", "O 1.57 -1.85 -4.59", "Si -0.68 4.52 -4.67", "O 0.31 -4.16 -5.13", "O -2.38 1.22 -5.46", "O -0.77 0.17 -7.22"]}, "run_times": ["r²SCAN relaxation in VASP, 2 runs (190 atoms): 3,731 to 4,796 s each on 32 vCPUs (AMD EPYC, Intel Xeon).", "single points of a free atom or molecule in VASP, in several spin states (r²SCAN), 2 runs (1 atoms): 32 to 85 s each on 16 vCPUs (AMD EPYC).", "a leg of a r²SCAN trajectory in VASP, 17 runs (191 atoms): 4,140 to 39,534 s each on 32 vCPUs (AMD EPYC, Intel Xeon).", "single points in VASP (r²SCAN, r²SCAN+rVV10, PBEsol, RPBE), 2 runs (190 to 191 atoms): 739 to 1,447 s each on 32 vCPUs (AMD EPYC, Intel Xeon).", "single points of a free atom or molecule in VASP, in several spin states (r²SCAN, r²SCAN+rVV10, PBEsol, RPBE) (1 atoms): 54 s on 16 vCPUs (AMD EPYC).", "r²SCAN single point in VASP, with Bader's charges by critic2 (190 atoms): 680 s on 32 vCPUs (AMD EPYC)."]}